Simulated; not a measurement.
{"material": "amorphous SiO₂/largely crystalline HfO₂ with an oxide layer of 75% Nd and 25% Sr", "family": "dipole layers between amorphous silica and largely crystalline hafnia", "design": {"dopant": "Nd", "codopant": "Sr", "share": 25}, "added_cations_1e14_per_cm2": {"Nd": 5.44, "Sr": 1.81}, "method": "Learned potentials made this structure. NEP89 quenched the two films, and PET-MAD relaxed them, and then, with every mass set to 25 u, melted the middle of the stack at 5000 K, held it at 3200 K for 4.5 ps, cooled it to 1400 K in 9 ps and then to 100 K, and relaxed it. r²SCAN in our DFT code at 500 eV (PAW, Γ point, dipole correction) then relaxed it for up to 12 steps, towards 0.12 eV/Å. Atoms tagged 0 stayed where the potentials put them, and those tagged 2 moved as one body. The undoped stacks' and crystalline oxides' values were calculated beforehand in our DFT code, with the same PAW files. A threshold shift is the vacuum step of a blank, which is the same stack with a layer of HfO₂, less this stack's. The learned potential is poor for open 4f shells, so it melted La in place of Nd, and only the DFT relaxation tells the two apart. There Nd is trivalent, with its 4f electrons held in the core, so their levels are left out of the gap.", "check_against_measurements": "This method missed its check: for six elements, differences between mean shifts were 0.32 V off, where 0.25 was allowed and predicting no change gives 0.44. That supports a large change's direction, and not its size. The other quantities are unchecked. No measured shift was compared for Nd. Measured with Sr alone, in other stacks: the most negative of five caps of unknown dose (Kirsch et al., Applied Physics Letters, 2008), whose shifts were 0.25 to 0.6 V in size (Sivasubramani et al., VLSI Symposium 2007).", "limits": "There is no silicon channel, gate metal or fixed charge, and the layer was put at the interface by hand. The potentials have no explicit long-range electrostatics. PET-MAD's energies favour large dipoles more than r²SCAN's do, so it probably exaggerates differences between layers. The slab's free faces can set its gap. The melt's height is fixed by an assumed volume for each oxide, which the added thickness mostly repeats.", "note": "This is one small glass. Its step scatters from glass to glass by 0.6 to 1.2 V, depending on the layer, so only the mean of many is a prediction. A state's shares are as our DFT code divides it among the atoms, and another division would give other shares.", "caution": "Some of these results are doubtful; see the notes after them.", "zero_of_the_shifts": "The blank only adds HfO₂ to HfO₂, which should shift nothing, yet its vacuum step lies 0.26 ± 0.05 V from that of the stack with no layer, for an unknown cause. So the zero of these shifts is unsure by about that much, and those from the blank were mostly more negative than the measured ones.", "threshold_shift_of_all_cells_V": {"mean": -0.916, "standard_error": 0.079, "cells": 127, "mean_from_the_stack_with_no_layer": -0.652}, "r2SCAN": {"vacuum_step_hafnia_less_silica_eV": 0.242, "slab_gap_eV": 3.723, "highest_filled_state_shares": {"O": 0.95, "Si": 0.0, "Hf": 0.03, "Nd": 0.01, "Sr": 0.0}, "lowest_empty_state_shares": {"O": 0.68, "Si": 0.17, "Hf": 0.01, "Nd": 0.08, "Sr": 0.06}, "threshold_shift_V": -2.019, "largest_force_left_eV_per_angstrom": 0.713, "dopants": {"Nd": {"effective_coordination_number": 4.93, "oxygen_bond_angstrom": 2.358, "share_of_its_oxygens_on_Si": 0.69, "share_of_its_oxygens_on_Hf": 0.34}, "Sr": {"effective_coordination_number": 4.78, "oxygen_bond_angstrom": 2.555, "share_of_its_oxygens_on_Si": 1.0, "share_of_its_oxygens_on_Hf": 0.0}}, "Si_O_Si_bridges": 38, "oxygens_on_one_Si": 20, "O_O_bonds": 0}, "structure_from_the_learned_potentials": {"cell_angstrom": [10.5, 10.5, 30.0], "elements": "O O Si O Si Si Si O O O O Si O O O O O O O Si O Si O Si O Si Si O O Si O Si O O O O O Si O O Si O Si Si O O Si O O O O Si Si O O O Si O Si O O O O O O O O Si O Si Si O O O O O Hf O O Hf Hf Hf O O Hf O O O O O Hf O O Hf Hf Hf Hf O O O O O Hf O Hf O O O Hf O O O O O O O Hf Hf Hf Hf Hf O Hf Hf O O O O O O Hf O O Hf O O O Hf O O Hf O O O Nd O Sr Nd O O Nd O O O Nd O O Sr Nd Nd O O O", "tags": "1010111001001001011010101001001001000011101110100000010011100111011000101121211111112112222112121211112112212112222211111121211111112111122111111111111111111111111", "positions_angstrom": [[3.82, 1.254, 10.108], [4.858, 1.587, 7.766], [6.288, 5.898, 10.219], [4.294, 5.002, 6.844], [3.152, 9.561, 12.608], [5.036, 1.015, 11.206], [1.875, 0.327, 15.046], [9.667, 4.363, 6.248], [8.791, 8.791, 8.392], [1.98, 9.723, 11.538], [9.619, 6.216, 7.912], [8.195, 3.984, 6.869], [5.537, 4.59, 10.775], [8.882, 0.385, 5.297], [7.023, 5.058, 6.513], [8.921, 7.817, 14.897], [2.601, 3.229, 6.032], [5.982, 7.105, 11.248], [8.757, 1.231, 12.413], [2.325, 1.642, 6.133], [1.004, 3.466, 12.506], [7.65, 1.052, 6.143], [6.056, 7.943, 13.684], [9.894, 7.629, 8.648], [6.861, 4.154, 13.105], [5.708, 5.776, 7.101], [1.197, 8.036, 6.372], [0.354, 7.263, 16.863], [0.794, 8.129, 7.97], [0.125, 5.529, 6.818], [7.92, 5.667, 10.358], [8.999, 10.402, 8.398], [2.305, 1.253, 7.736], [7.693, 3.152, 10.851], [0.942, 1.291, 5.391], [7.701, 0.554, 7.695], [5.988, 5.991, 8.688], [3.509, 1.893, 8.643], [4.775, 3.633, 14.768], [7.346, 4.478, 15.507], [6.366, 3.56, 11.705], [0.524, 9.231, 5.52], [6.361, 3.547, 14.622], [5.069, 7.204, 12.665], [2.76, 9.649, 14.173], [8.339, 3.732, 8.466], [1.167, 5.877, 16.582], [3.242, 3.494, 8.653], [4.696, 9.592, 7.209], [5.389, 7.23, 6.439], [7.774, 2.646, 6.09], [4.857, 0.524, 6.508], [4.173, 8.086, 7.117], [10.154, 4.2, 10.373], [3.883, 7.493, 8.61], [3.593, 0.827, 5.524], [8.592, 4.197, 9.987], [3.749, 8.092, 12.221], [0.417, 4.779, 11.763], [1.544, 5.079, 7.478], [6.196, 0.616, 5.61], [8.061, 9.313, 11.98], [5.276, 2.408, 11.978], [10.282, 7.496, 10.19], [0.556, 6.672, 5.752], [9.096, 0.394, 9.954], [4.47, 6.134, 17.585], [10.387, 0.167, 5.877], [2.803, 8.039, 6.256], [2.924, 4.26, 7.248], [8.085, 0.274, 11.308], [10.269, 0.291, 7.488], [3.094, 4.491, 20.11], [8.516, 0.913, 21.882], [6.099, 4.434, 22.879], [5.527, 0.793, 18.687], [1.824, 6.18, 23.856], [5.036, 6.173, 21.449], [7.962, 1.176, 18.244], [1.552, 6.109, 20.076], [5.347, 6.61, 19.377], [3.631, 1.075, 17.987], [4.802, 2.802, 17.409], [8.563, 7.939, 21.869], [9.509, 0.932, 23.634], [5.028, 2.655, 21.448], [8.031, 4.122, 18.198], [6.098, 0.934, 22.886], [8.295, 2.682, 23.98], [3.154, 7.932, 23.817], [6.987, 6.186, 22.261], [5.479, 9.752, 16.321], [2.426, 6.057, 15.578], [1.824, 9.678, 23.86], [4.03, 7.957, 21.987], [6.988, 2.683, 22.261], [1.52, 2.633, 20.158], [8.293, 6.176, 23.976], [7.276, 6.541, 20.188], [2.654, 9.699, 18.257], [7.691, 9.671, 20.146], [2.357, 2.684, 18.307], [9.511, 4.432, 23.621], [2.982, 0.839, 16.101], [6.57, 2.72, 18.511], [3.15, 0.93, 23.807], [0.073, 2.674, 22.918], [5.624, 8.325, 18.48], [6.988, 9.684, 22.264], [8.475, 4.527, 21.858], [2.543, 6.182, 22.002], [8.293, 9.678, 23.987], [0.072, 6.179, 22.92], [0.072, 9.678, 22.929], [6.097, 7.934, 22.888], [0.784, 4.427, 24.694], [4.072, 4.379, 21.989], [4.084, 0.909, 21.936], [9.68, 8.902, 16.367], [9.121, 4.297, 19.909], [3.739, 4.327, 18.161], [0.72, 9.976, 15.8], [9.51, 7.932, 23.63], [9.07, 7.97, 19.811], [3.152, 4.434, 23.806], [1.858, 5.527, 18.074], [3.09, 0.982, 20.089], [2.555, 9.579, 21.918], [10.077, 2.624, 19.36], [5.504, 4.464, 19.224], [6.833, 9.866, 17.893], [5.042, 9.663, 21.435], [0.784, 0.932, 24.703], [9.115, 0.84, 19.871], [9.801, 6.098, 19.242], [8.316, 8.14, 17.877], [7.544, 2.694, 20.329], [1.823, 2.679, 23.854], [0.783, 7.926, 24.701], [3.416, 7.465, 19.986], [1.608, 9.702, 19.974], [0.605, 4.437, 20.692], [10.124, 9.708, 19.02], [2.571, 2.706, 21.999], [3.786, 8.228, 16.746], [0.625, 0.834, 20.649], [0.627, 1.238, 11.687], [8.373, 7.197, 12.707], [4.452, 5.819, 13.072], [9.767, 5.352, 12.747], [6.736, 10.261, 14.408], [6.512, 0.527, 10.756], [0.673, 7.916, 20.422], [0.092, 4.776, 16.055], [8.557, 5.849, 16.76], [1.688, 5.739, 11.507], [6.965, 2.041, 14.684], [9.47, 3.037, 14.207], [2.192, 7.562, 10.227], [2.923, 4.46, 13.869], [4.446, 0.053, 12.37], [8.104, 10.142, 16.195], [1.241, 1.407, 14.06]]}, "structure_after_r2SCAN": {"cell_angstrom": [10.5, 10.5, 30.0], "elements": "O O Si O Si Si Si O O O O Si O O O O O O O Si O Si O Si O Si Si O O Si O Si O O O O O Si O O Si O Si Si O O Si O O O O Si Si O O O Si O Si O O O O O O O O Si O Si Si O O O O O Hf O O Hf Hf Hf O O Hf O O O O O Hf O O Hf Hf Hf Hf O O O O O Hf O Hf O O O Hf O O O O O O O Hf Hf Hf Hf Hf O Hf Hf O O O O O O Hf O O Hf O O O Hf O O Hf O O O Nd O Sr Nd O O Nd O O O Nd O O Sr Nd Nd O O O", "tags": "1010111001001001011010101001001001000011101110100000010011100111011000101121211111112112222112121211112112212112222211111121211111112111122111111111111111111111111", "positions_angstrom": [[3.836, 1.283, 10.103], [4.858, 1.587, 7.766], [6.418, 5.787, 10.19], [4.294, 5.002, 6.844], [3.2, 9.353, 12.326], [5.066, 0.942, 11.151], [2.062, 0.022, 14.707], [9.667, 4.363, 6.248], [8.791, 8.791, 8.392], [2.051, 9.55, 11.226], [9.619, 6.216, 7.912], [8.195, 3.984, 6.869], [5.71, 4.436, 10.711], [8.882, 0.385, 5.297], [7.023, 5.058, 6.513], [9.415, 7.274, 14.504], [2.601, 3.229, 6.032], [6.233, 6.984, 11.271], [8.641, 1.065, 12.47], [2.325, 1.642, 6.133], [1.146, 3.251, 12.346], [7.65, 1.052, 6.143], [5.762, 8.043, 13.728], [9.894, 7.629, 8.648], [6.914, 4.032, 13.126], [5.708, 5.776, 7.101], [1.197, 8.036, 6.372], [0.728, 6.918, 16.463], [0.794, 8.129, 7.97], [0.125, 5.529, 6.818], [8.049, 5.562, 10.296], [8.999, 10.402, 8.398], [2.305, 1.253, 7.736], [7.856, 3.049, 10.881], [0.942, 1.291, 5.391], [7.701, 0.554, 7.695], [5.988, 5.991, 8.688], [3.509, 1.893, 8.643], [4.787, 3.564, 14.822], [7.012, 4.876, 15.495], [6.51, 3.432, 11.718], [0.524, 9.231, 5.52], [6.412, 3.617, 14.699], [5.147, 7.156, 12.537], [2.729, 9.197, 13.851], [8.339, 3.732, 8.466], [1.541, 5.58, 16.035], [3.242, 3.494, 8.653], [4.696, 9.592, 7.209], [5.389, 7.23, 6.439], [7.774, 2.646, 6.09], [4.857, 0.524, 6.508], [4.173, 8.086, 7.117], [10.314, 3.981, 10.17], [3.883, 7.493, 8.61], [3.593, 0.827, 5.524], [8.718, 4.086, 9.981], [3.872, 7.94, 11.83], [0.558, 4.549, 11.584], [1.544, 5.079, 7.478], [6.196, 0.616, 5.61], [8.009, 9.183, 11.888], [5.405, 2.273, 12.004], [10.268, 7.462, 10.19], [0.556, 6.672, 5.752], [9.1, 0.364, 9.955], [4.69, 5.614, 16.95], [10.387, 0.167, 5.877], [2.803, 8.039, 6.256], [2.924, 4.26, 7.248], [8.06, 0.148, 11.278], [10.269, 0.291, 7.488], [3.747, 3.998, 19.32], [9.047, 0.32, 21.151], [6.625, 3.812, 22.151], [6.148, 0.281, 18.337], [2.35, 5.558, 23.128], [5.56, 5.552, 20.728], [8.573, 0.509, 17.516], [2.134, 5.469, 19.374], [5.758, 5.963, 18.635], [4.253, 0.377, 17.319], [5.35, 2.047, 16.805], [9.078, 7.313, 21.162], [10.036, 0.31, 22.906], [5.562, 2.047, 20.721], [8.748, 3.42, 17.364], [6.624, 0.312, 22.158], [8.822, 2.06, 23.252], [3.68, 7.31, 23.089], [7.513, 5.564, 21.533], [5.628, 9.74, 16.058], [2.7, 5.991, 14.967], [2.351, 9.056, 23.132], [4.573, 7.344, 21.29], [7.514, 2.061, 21.533], [2.066, 1.942, 19.442], [8.82, 5.554, 23.248], [7.73, 5.99, 19.462], [3.185, 9.01, 17.436], [8.188, 9.063, 19.478], [2.927, 2.078, 17.663], [10.037, 3.81, 22.893], [3.313, 0.594, 15.504], [7.183, 2.118, 17.704], [3.676, 0.308, 23.079], [0.599, 2.052, 22.19], [6.098, 7.642, 17.612], [7.514, 9.062, 21.536], [9.022, 3.926, 21.12], [3.081, 5.53, 21.291], [8.819, 9.056, 23.259], [0.598, 5.558, 22.192], [0.598, 9.056, 22.201], [6.623, 7.312, 22.16], [1.311, 3.805, 23.966], [4.602, 3.768, 21.258], [4.629, 0.289, 21.209], [10.019, 8.507, 15.949], [9.688, 3.614, 19.169], [4.272, 3.665, 17.297], [0.832, 9.919, 15.559], [10.036, 7.31, 22.902], [9.597, 7.326, 19.167], [3.678, 3.812, 23.078], [2.249, 4.914, 17.37], [3.627, 0.269, 19.355], [3.087, 8.956, 21.207], [10.65, 1.936, 18.643], [6.114, 3.92, 18.278], [7.222, 9.308, 17.433], [5.58, 9.04, 20.719], [1.31, 0.31, 23.975], [9.694, 0.196, 19.164], [10.207, 5.472, 18.548], [8.719, 7.61, 17.314], [8.096, 2.142, 19.576], [2.349, 2.057, 23.126], [1.309, 7.304, 23.973], [3.898, 6.95, 19.334], [2.203, 8.99, 19.208], [1.167, 3.786, 19.934], [10.634, 9.043, 18.294], [3.112, 2.082, 21.259], [4.426, 7.626, 15.89], [1.189, 0.125, 19.909], [0.661, 1.064, 11.435], [8.652, 7.043, 12.445], [4.631, 5.728, 12.918], [9.854, 5.151, 12.433], [6.78, 10.4, 14.197], [6.515, 0.43, 10.652], [1.191, 7.258, 19.723], [0.519, 4.49, 15.368], [9.007, 5.48, 16.325], [1.847, 5.501, 11.326], [7.222, 2.196, 14.996], [9.912, 2.491, 14.339], [2.175, 7.408, 10.137], [3.076, 4.319, 13.501], [4.431, -0.055, 12.249], [8.226, 9.488, 15.538], [1.409, 1.044, 13.652]]}, "notes_on_the_results": {"known_limit": "Where our DFT code holds a lanthanide's 4f shell in the core, it uses pslibrary's PAW files with an added f projector. That projector was set by agreement with VASP, so a repeat in VASP isn't wholly independent. "}, "run_times": ["melt and quench of 2 cells with the learned potential PET-MAD, 64 runs (163 atoms): 2,033 to 6,012 s each on 4 vCPUs (AMD EPYC, Intel Xeon).", "r²SCAN relaxation in our DFT code, 127 runs (163 atoms): 137 to 803 s each on 16 vCPUs (AMD EPYC, Intel Xeon).", "HSE06 single point in our DFT code, 4 runs (163 atoms): 498 to 912 s each on 16 vCPUs (AMD EPYC, Intel Xeon)."]}